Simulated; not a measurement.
{"formula": "Au14GaSb", "space_group": "Amm2", "property": "orbital make-up of the electronic states", "method": {"name": "r²SCAN, with Löwdin's projections of the states", "program": "our DFT code", "known_error": "In our tests on 61 crystals, our DFT code and VASP agreed within 0.05 eV on a centre and 1 point on a share nine times in ten, but another choice of orbitals often changes a share by 10 to 60% of itself, and typically moves a centre by 0.1 eV, or by 0.3 for an early metal's d and 0.7 for a metal's p."}, "notes": ["Our DFT code projects the states on free atoms' orbitals, made orthogonal by Löwdin's method, and our own script averages over energy, so counts and shares are approximate.", "A shell's centre is the mean energy of the middle 80% of its filled states, over all its element's atoms, and its marks are the means around their 10% and 90% points. Its count includes its share of the bonds, so a formally empty shell has one too.", "Energies are from the Fermi level, and states are counted down to −12 eV, or −17 for Ga 4s, Ga 4p, Sb 5s and Sb 5p. A shell may have gaps between its marks, so its centre is a mean and needn't be a level. Weight in a distant band can pull a mark far out, and the centre too.", "Densities of states are of both spins, and are converged to about 5%, except beside narrow peaks and in dips. Those at the Fermi level are averaged over about 0.1 eV, so beside a steep edge they take in its tail.", "These states are calculated without spin–orbit coupling, which would split Au 5d and Sb 5p."], "caution": "Some of these results are doubtful; see the notes after them.", "structure": {"cell": {"a": 9.114, "b": 7.17, "c": 8.921}, "sites": [["Au", "2a", 0, 0, 0], ["Au", "2a", 0, 0, 0.4664], ["Au", "4c", 0.2325, 0, 0.2289], ["Au", "4c", 0.2687, 0, 0.7313], ["Au", "4d", 0, 0.2186, 0.7331], ["Au", "4e", 0.5, 0.2067, 0.1464], ["Au", "8f", 0.2379, 0.2494, 0.9779], ["Ga", "2b", 0.5, 0, 0.8947], ["Sb", "2b", 0.5, 0, 0.4309]], "relaxed_in": "r²SCAN", "starting_structure": "a calculated one from the Alexandria database"}, "values": {"filled_shells": {"Au 5d": {"electrons_per_atom": 9.7, "centre_eV": -4.38, "lower_mark_eV": -6.3, "upper_mark_eV": -2.5}, "Ga 4s": {"electrons_per_atom": 1.5, "centre_eV": -6.3, "lower_mark_eV": -9.0, "upper_mark_eV": -1.0}, "Ga 4p": {"electrons_per_atom": 2.3, "centre_eV": -4.25, "lower_mark_eV": -7.6, "upper_mark_eV": -0.7}, "Sb 5s": {"electrons_per_atom": 1.9, "centre_eV": -9.35, "lower_mark_eV": -11.5, "upper_mark_eV": -2.1}, "Sb 5p": {"electrons_per_atom": 3.4, "centre_eV": -4.27, "lower_mark_eV": -7.5, "upper_mark_eV": -0.7}}, "states_at_the_fermi_level_per_eV_per_atom": 0.29, "mean_states_per_eV_per_atom_in_ranges_from_the_fermi_level": {"−1.5 to 0 eV": 0.32, "−0.3 to 0 eV": 0.29, "0 to 0.3 eV": 0.28, "0 to 1.5 eV": 0.28}, "shares_at_the_fermi_level_percent": {"Au 5d": 27, "Sb 5p": 9, "Ga 4p": 7, "Ga 4s": 2, "Sb 5s": 2, "the rest": 53}, "states_at_the_fermi_level_per_eV_per_atom_of_its_element": {"Au 5d": 0.092, "Ga 4s": 0.11, "Ga 4p": 0.33, "Sb 5s": 0.074, "Sb 5p": 0.43}}, "ground_state": {"method": "r²SCAN", "program": "our DFT code", "energy_above_hull_meV_per_atom": 63, "magnetic_order": "none"}, "notes_on_the_results": {"notes": ["Within 1.5 eV of the Fermi level the density of states, per eV and atom and averaged over about 0.1 eV, is highest (0.42) at −1.40 eV. Within 1.5 eV of the Fermi level it is lowest (0.24) at +1.25 eV.", "The rest of the states lies in shells that aren't named, such as most elements' outer s, or in no orbital, as between the atoms. At the Fermi level it is so large that the named shells are a poor description. Most metals' empty p shells aren't projected on, so their neighbours' counts and shares take in part of that weight.", "The remaining notes are on the crystal's structure and ground state.", "The crystal's relaxation moved far from the starting structure."]}, "run_times": {"this_property": ["Our DFT code, r²SCAN single point with density of states (16 atoms, 196 k-points, 1,152-point k-mesh for the density of states): 2.6 min on 16 vCPUs (Intel Xeon)."]}}